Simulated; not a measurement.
{"formula": "Y3Au5", "space_group": "P-62m", "property": "relaxed structure and formation energy", "method": {"name": "r²SCAN", "program": "our DFT code", "known_error": "On alloys and other crystals with few anions or none in our tests, it missed measured formation enthalpies by 0.05 eV per atom and volumes by 1.5% on average. Its competing phases and elements may have used any of our builds. Put on one zero, their energies agreed within 0.13 meV per atom in nine of ten, but about one magnetic run in fifty ended in another state."}, "notes": ["A learned potential took the relaxation's first steps, and DFT finished it. No distortion of lower symmetry was looked for, except any that an order of spins or orbitals brings, so the crystal may be unstable against one.", "The values with spin–orbit coupling rest on a further run, with no atom moved. All the others leave it out. In our tests on six compounds, our DFT code and VASP differed by 0.01 eV per atom on average in the coupling's effect on the formation energy.", "The hull is built from a list of measured and predicted phases of these elements, in the same method. Most of those were relaxed by a learned potential and then loosely by DFT, which in a few left the potential's cell as it was.", "In our tests the cohesive energies of 22 transition metals missed by 0.4 eV per atom on average, and a compound carries its elements' errors in proportion.", "The states at the Fermi level are averaged over about 0.1 eV.", "A label such as Au1 counts that element's sites, in the structure's order.", "The formation energy is relative to hcp Y (ferromagnetic in r²SCAN, unlike the real metal; the moments lower that metal by about 40 meV per Y atom) and fcc Au.", "Our list of phases has no other structure of this formula, so none was compared."], "structure": {"cell": {"a": 7.376, "c": 3.752}, "sites": [["Y", "3f", 0.3804, 0, 0], ["Au", "2d", "1/3", "2/3", 0.5], ["Au", "3g", 0.7692, 0, 0.5]], "relaxed_in": "r²SCAN", "before_relaxation": {"source": "a calculated one from the Alexandria database", "space_group": "P-62m", "cell": {"a": 7.466, "c": 3.753}, "sites": [["Y", "3f", 0.3812, 0, 0], ["Au", "2d", "1/3", "2/3", 0.5], ["Au", "3g", 0.7679, 0, 0.5]]}}, "values": {"formation_energy_eV_per_atom": -0.877, "energy_above_hull_meV_per_atom": 52, "cohesive_energy_eV_per_atom": 4.56, "band_gap_eV": 0.0, "states_at_fermi_level_per_eV_per_atom": 0.48, "unenhanced_sommerfeld_coefficient_mJ_per_K2_per_mol_of_atoms": 1.14, "density_g_per_cm3": 11.76, "volume_Å3_per_atom": 22.09, "magnetic_order": "none", "formation_energy_with_spin_orbit_eV_per_atom": -0.91, "band_gap_with_spin_orbit_eV": 0.0, "states_at_fermi_level_with_spin_orbit_per_eV_per_atom": 0.42, "dimensions_of_bonding": 3, "is_polar": false, "nearest_neighbours_Å": {"Au–Au": 2.91, "Y–Au": 2.97}, "neighbours": {"Y": "10 Au (4 at 2.97, 4 at 3.08 and 2 at 3.43 Å)", "Au1": "3 Au at 2.91 Å and 6 Y at 2.97 Å", "Au2": "4 Au (2 at 2.91 and 2 at 2.95 Å) and 6 Y (4 at 3.08 and 2 at 3.43 Å)"}, "shortest_distances_of_other_pairs_Å": {"Y–Y": 3.75}, "lowest_mixture_of_other_formulas": [{"formula": "Y7Au10", "space_group": "Cmce", "share_of_atoms": 0.531, "formation_energy_eV_per_atom": -0.939, "structure_is_by_analogy": true}, {"formula": "YAu2", "space_group": "I4/mmm", "share_of_atoms": 0.469, "formation_energy_eV_per_atom": -0.919, "structure_is_from": "the Materials Project"}], "energy_above_that_mixture_meV_per_atom": 52}, "notes_on_the_results": {"notes": ["No lower state came from starting with parallel or opposed spins."]}, "run_times": {"relaxation_and_ground_state": ["The learned potential PET-MAD, first guess at the structure, which DFT may not use (8 atoms): 12 s on 4 vCPUs (AMD EPYC).", "Our DFT code, r²SCAN single point, 9 runs: from 9 s (8 atoms, 250 k-points, light settings) to 33 s (16 atoms, 5×5×5 k-mesh, spin-polarised, light settings) on 4 vCPUs (AMD EPYC), summing to 2.9 min.", "Our DFT code, r²SCAN single point, 3 runs (16 atoms, 180 k-points, spin-polarised, light settings): 22 to 32 s each on 16 vCPUs (AMD EPYC), summing to 77 s.", "Our DFT code, r²SCAN relaxation (8 atoms, 250 k-points, 5 steps): 25 s on 4 vCPUs (AMD EPYC).", "Our DFT code, r²SCAN single point with band energies (8 atoms, 297 k-points, bands at 132 k-points): 33 s on 4 vCPUs (AMD EPYC).", "Our DFT code, r²SCAN single point with density of states (8 atoms, 128 k-points, 1,024-point k-mesh for the density of states): 18 s on 4 vCPUs (AMD EPYC).", "Our DFT code, r²SCAN+SOC single point with density of states (8 atoms, 128 k-points, 1,024-point k-mesh for the density of states): 22 s on 16 vCPUs (AMD EPYC).", "Together these used 44 vCPU-minutes."]}}